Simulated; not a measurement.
{"formula": "RuIr2", "space_group": "P-3m1", "property": "electric field gradients and quadrupole couplings", "method": {"name": "r²SCAN", "program": "dft", "known_error": "These runs use's own PAW data, which differ from the ground state's."}, "notes": ["The gradients are for atoms at rest. Vzz is the tensor's principal value of largest size. A coupling is the size of eQVzz/h, for the isotope's tabulated quadrupole moment Q (Stone, IAEA, INDC(NDS)-0833, 2021).", "Spin–orbit coupling is left out, which can move the gradients at and beside Ir. In our tests it moved some heavy elements' by next to nothing, and Bi's in Bi₂Se₃ by over half."], "caution": "Some of these results are doubtful; see the notes after them.", "values": {"sites": {"Ru": {"Vzz_1e21_V_per_m2": -0.35, "asymmetry": 0.0, "isotope": "101Ru", "quadrupole_coupling_size_MHz": 3.9, "highest_NQR_line_MHz": 1.17}, "Ir": {"Vzz_1e21_V_per_m2": 1.42, "asymmetry": 0.0, "Vzz_axis": "along c", "isotope": "191Ir", "quadrupole_coupling_size_MHz": 28.0, "highest_NQR_line_MHz": 14.0}}}, "structure": {"cell": {"a": 2.701, "c": 6.635}, "sites": [["Ru", "1a", 0, 0, 0], ["Ir", "2d", "1/3", "2/3", 0.328]], "relaxed_in": "r²SCAN", "starting_structure": "a calculated one from the Alexandria database"}, "ground_state": {"method": "r²SCAN", "program": "dft", "energy_above_hull_meV_per_atom": 23, "magnetic_order": "none"}, "notes_on_the_results": {"notes": ["By Löwdin's projections in the DFT code, Ir's d orbitals hold 7.84 electrons, and dxy + dx²−y² − (dxz + dyz)/2 − dz² is −0.03, with z along the axis of Vzz. These counts move charge from anions to cations, so they compare only between sites with like neighbours, and to about 0.03 electron. A positive imbalance makes Vzz more positive, but uneven p orbitals, which aren't counted, often outweigh it.", "The gradient at Ir is less sure than the known error says.", "At Ru, a coarser mesh of k-points may change the gradient by up to a quarter, or by 0.04 × 10²¹ V/m² where it is small."]}, "run_times": {"this_property": ["r²SCAN single point with electric field gradients (3 atoms, 24,696 k-points): 87 s on 4 vCPUs (Intel Xeon).", "r²SCAN single point with electric field gradients on a coarser k-mesh as a check (3 atoms, 9,000 k-points): 54 s on 4 vCPUs (Intel Xeon).", "r²SCAN single point (3 atoms, 4,608 k-points): 20 s on 4 vCPUs (Intel Xeon).", "Together these used 11 vCPU-minutes."]}}